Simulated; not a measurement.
{"formula": "BaYAgS3", "space_group": "Cmcm", "property": "band gap", "method": {"name": "HSE06, without phonons or spin–orbit coupling, but for the values that name the coupling", "program": "dft", "known_error": "In our tests on 80 compounds of Cu or Ag, HSE06 missed the measured gap by 0.35 eV on average, and was usually too narrow."}, "notes": ["Coordinates of k are in the reciprocal axes of the conventional cell."], "structure": {"cell": {"a": 4.129, "b": 13.731, "c": 10.35}, "sites": [["Ag", "4c", 0, 0.4682, 0.25], ["Ba", "4c", 0, 0.7462, 0.25], ["Y", "4a", 0, 0, 0], ["S", "4c", 0, 0.076, 0.25], ["S", "8f", 0, 0.3666, 0.05]], "relaxed_in": "r²SCAN", "starting_structure": "a calculated one from the Open Quantum Materials Database"}, "values": {"band_gap_eV": 2.54, "gap_type": "indirect", "valence_top_at": "Γ", "conduction_bottom_at": "zone-boundary point k = (0, 1, 0)", "least_direct_gap_eV": 2.82, "least_direct_gap_at": "zone-boundary point k = (0, 1, 0)", "band_gap_with_spin_orbit_eV": 2.53}, "ground_state": {"method": "r²SCAN", "program": "dft", "energy_above_hull_meV_per_atom": 0, "band_gap_eV": 1.99, "magnetic_order": "none"}, "notes_on_the_results": {"notes": ["The gap with spin–orbit coupling is HSE06's, less the 0.01 eV that the coupling takes from the gap in r²SCAN on this structure.", "The remaining notes are on the crystal's structure and ground state.", "The crystal's relaxation began in space group Pnma with 24 atoms in the primitive cell, and ended within 0.03 Å of the higher symmetry of space group Cmcm."]}, "run_times": {"this_property": ["HSE06 single point with band energies (12 atoms, 48 k-points, bands at 1 k-point): 18 s on 16 vCPUs (AMD EPYC).", "r²SCAN+SOC single point with band energies (12 atoms, 48 k-points, with a search for the band edges over many further k-points): 14 s on 16 vCPUs (AMD EPYC).", "Together these used 8.5 vCPU-minutes.", "Of these, the runs added for a study of the band edges with spin–orbit coupling (methods run: r²SCAN+SOC) used 3.7 vCPU-minutes.", "A calculation may also rest on runs that weren't added for it."]}}